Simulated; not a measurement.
{"formula": "NaPrO2", "space_group": "I4_1/amd", "property": "point defect", "of": {"defect": "interstitial Na"}, "method": {"name": "r²SCAN supercell at one k-point, searched from several starting structures in PBEsol, corrected for its size, and set against HSE06's band edges", "program": "VASP 6.6.1, with our DFT code for the band edges and the permittivity, and pydefect 0.10.1 for the correction"}, "notes": ["Charges from +1 to −1 were calculated, in a supercell of 64 atoms whose images lie 9.6 Å apart. There, at one mean-value k-point, away from Γ, VASP relaxed four defect structures with PBEsol, and then, with r²SCAN, the best at each charge that the defect held. A relaxation stops, often at its first step in the second functional, once it is predicted to gain under 4 meV more in the first or 8 meV in the second, and that gain is counted. One that runs out of steps may have up to 50 meV left. The size correction (after Kumagai and Oba) uses a static permittivity of 14 to 27 by axis.", "Aligned by the mean electrostatic potential, HSE06's valence-band top lies 0.74 eV below r²SCAN's, and its conduction-band bottom 0.11 eV above r²SCAN's, whose gap is 3.89 eV with the supercell's settings. The 4f electrons of Pr are held in the core, so any band edge, level or trapping that they would bring is left out. Unless it is said below, a deep level stays put while those edges move, so its depth changes by that edge's shift.", "The competing phases have Pr only as trivalent, so a real phase with another valence could raise the defect's least cost.", "Only its likeliest places were calculated, so a lower one may have been missed. Only the nearest neighbours are listed, so longer bonds may be left out. HSE06 often makes so wide a gap too narrow, by a few tenths of an eV or, in the widest, by over 2 eV, so levels may lie further from one edge or both than is given, and one just inside the true gap may be missed. The edges' error also passes into the formation energies of charged states, and of those with a shallow or localised carrier.", "The remaining notes are on the crystal's structure and ground state.", "Pr is calculated as trivalent, with its 4f electrons held in the core, so their moment and levels are left out. Its PAW file is pslibrary's, regenerated with an added f projector that was set by agreement with VASP.", "Pr's filled 4f level can really lie above the anions' bands, and narrow the gap greatly.", "The gap in r²SCAN is usually too narrow, unless a real 4f level lies inside it."], "caution": "Some of these results are doubtful; see the notes after them.", "values": {"host_band_gap_eV": 4.74, "stable_charges": [1, 0], "further_charges_may_be_stable": true, "transition_levels": [{"charges": "+1/0", "above_valence_band_eV": null, "below_conduction_band_eV": null}], "formation_energy_with_fermi_level_at_valence_band_top_eV": {"+1": -2.39, "0": null}, "formation_energy_with_fermi_level_in_mid_gap_eV": -0.02, "growth_for_these_energies": {"favours_the_defect": "most", "chemical_potentials_from_elements_at_0_K_eV": {"Na": 0.0}, "in_equilibrium_with": ["elemental Na"]}, "opposite_growth": {"chemical_potentials_from_elements_at_0_K_eV": {"Na": -1.84}, "in_equilibrium_with": ["O₂ gas at 1000 K and 1 bar", "solid Pr₂O₃ from the Materials Project"], "adds_to_formation_energy_eV": 1.84}}, "structure": {"origin_choice": 2, "cell": {"a": 4.784, "c": 11.135}, "sites": [["Na", "4a", 0, 0.75, 0.125], ["Pr", "4b", 0, 0.25, 0.375], ["O", "8e", 0, 0.25, 0.156]], "relaxed_in": "r²SCAN", "starting_structure": "a calculated one from the Materials Project"}, "ground_state": {"method": "r²SCAN", "program": "our DFT code", "energy_above_hull_meV_per_atom": 0, "magnetic_order_without_4f_moments": "none"}, "notes_on_the_results": {"notes": ["The level (+1/0) isn't settled: at a charge of 0, the search for a trapped electron found only one that has at most a quarter of its orbital on any one atom, and whose depth this method can't give. It isn't known whether the defect can turn negative.", "At a charge of +1, it has 4 O at 2.20 to 2.64 Å and 2 Na at 2.49 Å, and 2 Na atoms have moved 0.7 Å away from it.", "These further numbers aren't settled. At a charge of 0 the search for a trapped electron found one that is bound by 0.05 eV, but only 16% of it lies on its leading atom. The distortion that traps the electron costs 1.16 eV, so that its light would peak at 3.53 eV.", "These numbers aren't settled, and are only for information. With the Fermi level at the valence-band top, the formation energy came out at 2.33 eV or less at a charge of 0. A bound isn't a run's energy, but that of the next charge with a weakly bound carrier added.", "O₂ is taken as no richer than at 1000 K and 1 bar, and all else is at 0 K. With the Fermi level less than 2.39 eV above the valence-band top its energy is below zero, so it would form until it had pushed the Fermi level back.", "The remaining notes are on the crystal's structure and ground state.", "Learned potentials relaxed some other structures of this formula and put them higher, and DFT didn't calculate them, so one may still be lower."], "on_the_method": {"known_error": "This sort of defect wasn't checked systematically, but donors' levels deeper than 0.1 eV were 0.4 eV from measured ones on average, and anion vacancies' 0.6 eV; formation energies were 0.5 eV off for Schottky and Frenkel pairs, nearly all in halides, and a like calculation of neutral oxygen vacancies was 0.8 eV off."}}, "run_times": {"this_property": ["Our DFT code, r²SCAN single point (8 atoms, 75 k-points): 6 s on 4 vCPUs (Intel Xeon).", "Our DFT code, HSE06 single point with band energies (8 atoms, 75 k-points, bands at 2 k-points): 24 s on 16 vCPUs (AMD EPYC).", "Our DFT code, r²SCAN single point with band energies (8 atoms, 147 k-points, bands at 4 k-points): 8 s on 4 vCPUs (Intel Xeon).", "Our DFT code, r²SCAN DFPT Γ-point phonons, permittivity and Born charges with their ground state (8 atoms, 75 k-points, 144-point k-mesh for the field's response in a reduced basis, 384-point k-mesh for the sum of the electric susceptibility): 3.3 min on 4 vCPUs (AMD EPYC).", "pydefect, finite-size charge corrections, 7 runs: 2 to 5 s each on 4 vCPUs (Intel Xeon), summing to 19 s.", "Its runs, timed or not, include those on the perfect crystal, and any on an element, but not those behind its hull of competing phases."]}}